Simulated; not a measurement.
{"formula": "Ca2RhPd3Ga4", "space_group": "P-4m2", "property": "Bader charges", "method": {"name": "r²SCAN, with Bader's analysis of the density", "program": "our DFT code", "known_error": "In our tests on over 100 crystals, our DFT code's and VASP's mean charges of an element differed by 0.01 e in the median, and by about 0.3 e at most, in perchlorates, where our DFT code's match a calculation with all the electrons."}, "notes": ["Sites are numbered by element in the order of the structure's list, and are given only where an element's atoms differ by 0.05 e or more.", "A Bader charge is not an oxidation state: in a salt it's usually smaller, and in an alloy it also counts how the atoms share the space.", "Our own script averages the atoms' charges, and gives any maximum of the density on a bond between two like atoms of a non-metal or metalloid to those atoms.", "Electrons between the atoms, as in an electride, count as an atom's unless the density has a maximum there."], "structure": {"cell": {"a": 4.232, "c": 10.353}, "sites": [["Ca", "2g", 0, 0.5, 0.2451], ["Rh", "1a", 0, 0, 0], ["Pd", "1b", 0.5, 0.5, 0], ["Pd", "2g", 0, 0.5, 0.6353], ["Ga", "1c", 0.5, 0.5, 0.5], ["Ga", "1d", 0, 0, 0.5], ["Ga", "2g", 0, 0.5, 0.8752]], "relaxed_in": "r²SCAN", "starting_structure": "a calculated one from the Alexandria database"}, "values": {"mean_charges_e": {"Ca": 1.45, "Rh": -0.8, "Pd": -1.0, "Ga": 0.23}, "charges_of_unlike_sites_e": {"Pd1": -0.73, "Pd2": -1.14}, "mean_basin_volumes_Å3": {"Ca": 13.9, "Rh": 21.6, "Pd": 23.3, "Ga": 16.5}}, "ground_state": {"method": "r²SCAN", "program": "our DFT code", "energy_above_hull_meV_per_atom": 7, "magnetic_order": "none"}, "run_times": {"this_property": ["Our DFT code, r²SCAN single point with Bader charges (10 atoms, 486 k-points): 44 s on 4 vCPUs (AMD EPYC)."]}}